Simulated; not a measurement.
{"formula": "Zr6PdTe2", "space_group": "P-62m", "property": "optical response and colour of a metal", "method": {"name": "r²SCAN", "program": "dft", "known_error": "In our tests on 21 metals, its reflectance near 633 nm missed the measured one by 4 percentage points in the median, but by 19 to 28 in copper, TiN and AuAl₂, and in an earlier test by 38 in VN."}, "notes": ["The spectrum is that of independent particles, without local fields or spin–orbit coupling. The free electrons' damping isn't calculated, but taken as 0.1 eV. The transitions between bands are smeared by 0.1 eV, and their lifetimes, which would smooth peaks and dips, are left out.", "A reflectance is a flat surface's at normal incidence, and the colour is that of its mirror reflection in daylight. They and ε are means over polarisations. The film is free-standing and has that mean ε, and the sunlight is AM1.5G. The sphere is far smaller than the wavelength, and a value for a range is a mean over photon energy.", "The lowest plasmon is taken as the first energy at which ε₁ rises through zero with an ε₂ under 2, or under 5 if that zero is sharp. The strongest peak of energy loss can lie far higher. Over 8 eV ε₁ often grazes zero, so the plasmon can be many eV wide, and another zero could have counted. Its energy hasn't been tested against measurement."], "caution": "Some of these results are doubtful; see the notes after them.", "structure": {"cell": {"a": 7.775, "c": 3.764}, "sites": [["Zr", "3f", 0.4112, 0, 0], ["Zr", "3g", 0.7518, 0, 0.5], ["Pd", "1a", 0, 0, 0], ["Te", "2d", "1/3", "2/3", 0.5]], "relaxed_in": "r²SCAN", "starting_structure": "a calculated one from the Alexandria database"}, "values": {"unscreened_plasma_energy_of_free_electrons_eV": 2.81, "least_unscreened_plasma_energy_over_polarisations_eV": 1.29, "polarisation_of_plasmon_and_onset": "along c", "lowest_plasmon_eV": 17.43, "interband_onset_eV": null, "reflectance_percent": {"450 nm": 49, "550 nm": 56, "633 nm": 56, "650 nm": 56}, "permittivity_at_633_nm": {"ε1": 1.1, "ε2": 23}, "interband_ε2": {"0.5 eV": 65, "0.75 eV": 49, "1 eV": 33, "1.25 eV": 38, "1.5 eV": 29, "2 eV": 23, "3 eV": 14, "5 eV": 7.8}, "colour_CIELAB": {"L*": 79, "a*": 0, "b*": 6, "C*": 6}, "sunlight_absorbed_by_an_opaque_piece_percent": 42, "daylight_through_a_10_nm_film_percent": 22, "width_of_hyperbolic_range_eV": 0.0, "absorption_of_a_small_sphere_in_water_um2_per_um3": {"400 to 700 nm": 15, "700 to 1350 nm": 4.4}, "mean_interband_ε2_from_800_to_2500_nm": 42}, "ground_state": {"method": "r²SCAN", "program": "dft", "energy_above_hull_meV_per_atom": 0, "magnetic_order": "none"}, "notes_on_the_results": {"notes": ["The free electrons' plasma energy is 2.81 eV (1.3 across c and 4.5 along c). The plasmon is given for light polarised along c, where the crystal conducts best. That polarisation's ε₁ first rises through zero at 1.01 eV, but with an ε₂ of 30 that is too damped to count as a plasmon. The lowest zero that is sharp, or has little loss, is the plasmon at 17.43 eV.", "Up to 8 eV, the mean ε₂ of the transitions between bands has local peaks of 65 at 0.5 eV and 7.9 at 7.3 eV. For light polarised along c, the ε₂ of the transitions between bands is already over 1 at 0.3 eV, the lowest energy that is looked at, so no onset is given. A clear window, in which it stays under 1 just above the plasmon, is looked for only where the plasmon lies under 5 eV.", "At 633 nm, by axis, ε is 5.2 + 23i across c and −7.3 + 22i along c. Depending on the polarisation, it reflects 53% across c and 62% along c, a contrast of 9 points.", "The absorption of a small sphere of it in water has no strong, clear peak between 0.5 and 5 eV, but rises to 67 μm² per μm³ by 5 eV. The sphere's plasmon needs ε₁ near −3.5 and a small ε₂.", "From 1.30 eV to 2.48 eV, ε₁ is negative for one polarisation and positive for another, and that is the widest of several such stretches. But to count as hyperbolic it has to be larger in size than ε₂ in both, and no such range is 0.05 eV wide. Within that stretch it comes nearest at 1.88 eV, where ε is 5.6 + 23i across c and −5.8 + 24i along c.", "Its free electrons move almost only along one direction. Such a metal often opens a gap by a Peierls distortion, which needs a larger cell or less symmetry than the relaxation allows."]}, "run_times": {"this_property": ["r²SCAN single point with independent-particle optics (9 atoms, 432 k-points, 91 empty bands): 33 min on 4 vCPUs (AMD EPYC)."]}}